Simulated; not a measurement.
{"series": "Crystals of M(C12H21N2)2(NtBu)O (C12H21N2 is Cc1c(C(C)(C)C)n[n-]c1C(C)(C)C; NtBu is CC(C)(C)[N-2])", "what_changes": "the metal M, or the crystal's form", "about": "These values are gathered from the members' own records, and the series may have further members that aren't given here. A pair of members is compared in the methods that have both. The methods disagree on it if two put it in opposite orders, each by more than any stated margin, and it's otherwise too close to tell if one is within that margin. Signs are counted likewise. A percentage is null where the mean size is within the margin. Agreement between methods doesn't show that they're right.", "quantities": [{"quantity": "the static energy of sublimation, in kJ/mol", "methods_and_checks": ["Plane-wave PAW DFT in VASP 6.6.1, at 520 eV, without spin–orbit coupling. rev-vdW-DF2 relaxed the crystal, with its cell and in its starting symmetry unless a mode at Γ proved clearly unstable, and the free molecule. r²SCAN-D4, r²SCAN+rVV10 and, in all but the dearest crystals, PBE0-D4 are single points on those structures. The compound is taken to stay this crystal and to evaporate whole: melting, other crystal forms, the loss of a ligand and decomposition weren't calculated, so a value doesn't show that it can be sublimed. In a check against measurements, rev-vdW-DF2 met our marks for enthalpies and temperatures, but missed our mark for changes between like compounds. They're mostly halides, carbonyls, cyclopentadienyls and β-diketonates, with no amide or alkoxide. Some vibrations, single points and gases' shapes were redone after its first scores. On 69 measured crystals the enthalpy's mean error was 13% in rev-vdW-DF2, 13% in r²SCAN-D4, 19% in r²SCAN+rVV10 and 11% in PBE0-D4, with biases of +8%, +3%, +17% and +3%. Part of that is the measurements', as two of one compound differ by 13% on average, in the 39 that have several. In rev-vdW-DF2 the change between 92 like pairs was off by 14 kJ/mol (81% of its mean size), with the right sign in 40 of the 53 changes of 10 kJ/mol or more. On 29, the kelvins at which a measured pressure is reached were off by 8%, 12%, 8% and 12%, in that order of methods, and the pressures by a mean 1.0, 1.6, 1.0 and 1.7 powers of ten. For the 16 metal-organics, hypothetical packings included, log10 of the calculated pressure over the measured one averaged +1.2, +1.9, +0.1 and +2.4, and 9 M(acac)3's entropies of sublimation were 12 to 20% too high, which r²SCAN+rVV10's high enthalpies offset. Hypothetical packings were off by 24% in 25 enthalpies and 15% in 6 temperatures, in rev-vdW-DF2. The worst temperature, ZrBr4's, was off by -44%."], "members": [{"member": "Mo(C12H21N2)2(NtBu)O in P-1, COD 4327735", "rev-vdW-DF2": 165.2, "r²SCAN-D4": 145.0, "r²SCAN+rVV10": 170.8, "PBE0-D4": 136.1}, {"member": "W(C12H21N2)2(NtBu)O in P-1, hypothetical, packed as its analogue in COD 4327735", "rev-vdW-DF2": 165.2, "r²SCAN-D4": 144.9, "r²SCAN+rVV10": 170.5, "PBE0-D4": 136.9}], "agreement": {"margin": 2.0, "all methods": {"on_each_member's_sign": {"agree": 2, "disagree": 0}, "on_each_pair's_order": {"agree": 0, "disagree": 0, "too_close_to_tell": 1}}, "r²SCAN-D4 against rev-vdW-DF2": {"on_each_member's_sign": {"agree": 2, "disagree": 0}, "on_each_pair's_order": {"agree": 0, "disagree": 0, "too_close_to_tell": 1}, "mean_difference": -20.2, "mean_absolute_difference_as_percent_of_the_mean_size": 12.3, "mean_absolute_difference_in_changes_between_members_as_percent_of_their_mean_size": null}, "r²SCAN+rVV10 against rev-vdW-DF2": {"on_each_member's_sign": {"agree": 2, "disagree": 0}, "on_each_pair's_order": {"agree": 0, "disagree": 0, "too_close_to_tell": 1}, "mean_difference": 5.45, "mean_absolute_difference_as_percent_of_the_mean_size": 3.3, "mean_absolute_difference_in_changes_between_members_as_percent_of_their_mean_size": null}, "PBE0-D4 against rev-vdW-DF2": {"on_each_member's_sign": {"agree": 2, "disagree": 0}, "on_each_pair's_order": {"agree": 0, "disagree": 0, "too_close_to_tell": 1}, "mean_difference": -28.7, "mean_absolute_difference_as_percent_of_the_mean_size": 17.4, "mean_absolute_difference_in_changes_between_members_as_percent_of_their_mean_size": null}}}]}